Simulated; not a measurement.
{"formula": "RhCu5", "space_group": "Cmmm", "property": "relaxed structure and formation energy", "method": {"name": "r²SCAN", "program": "dft", "known_error": "On alloys and other crystals with few anions or none in our tests, it missed measured formation enthalpies by 0.05 eV per atom and volumes by 1.5% on average. Its competing phases and elements may have used any of our builds. Put on one zero, their energies agreed within 0.13 meV per atom in nine of ten, but about one magnetic run in fifty ended in another state."}, "notes": ["A learned potential took the relaxation's first steps, and DFT finished it. No distortion of lower symmetry was looked for, except any that an order of spins or orbitals brings, so the crystal may be unstable against one.", "The hull is built from a list of measured and predicted phases of these elements, in the same method. Most of those were relaxed by a learned potential and then loosely by DFT, which in a few left the potential's cell as it was.", "In our tests the cohesive energies of 22 transition metals missed by 0.4 eV per atom on average, and a compound carries its elements' errors in proportion.", "The states at the Fermi level are averaged over about 0.1 eV.", "A label such as Cu1 counts that element's sites, in the structure's order.", "The formation energy is relative to fcc Rh and fcc Cu."], "values": {"formation_energy_eV_per_atom": 0.014, "energy_above_hull_meV_per_atom": 14, "cohesive_energy_eV_per_atom": 4.14, "band_gap_eV": 0.0, "states_at_fermi_level_per_eV_per_atom": 0.43, "unenhanced_sommerfeld_coefficient_mJ_per_K2_per_mol_of_atoms": 1.02, "density_g_per_cm3": 9.78, "volume_Å3_per_atom": 11.9, "magnetic_order": "none", "dimensions_of_bonding": 3, "is_polar": false, "nearest_neighbours_Å": {"Cu–Cu": 2.5, "Rh–Cu": 2.56}, "neighbours": {"Rh": "12 Cu (4 at 2.56, 4 at 2.58 and 4 at 2.59 Å) [cuboctahedron]", "Cu1": "8 Cu (4 at 2.56 and 4 at 2.58 Å) and 4 Rh at 2.59 Å [cuboctahedron]", "Cu2": "10 Cu at 2.50 to 2.59 Å and 2 Rh at 2.58 Å [cuboctahedron]", "Cu3": "10 Cu at 2.50 to 2.59 Å and 2 Rh at 2.56 Å [cuboctahedron]"}, "shortest_distances_of_other_pairs_Å": {"Rh–Rh": 3.63}, "lowest_mixture_of_other_formulas": [{"formula": "Cu", "share_of_atoms": 0.833}, {"formula": "Rh", "share_of_atoms": 0.167}], "energy_above_that_mixture_meV_per_atom": 14}, "structure": {"cell": {"a": 3.695, "b": 10.633, "c": 3.635}, "sites": [["Rh", "2a", 0, 0, 0], ["Cu", "2c", 0.5, 0, 0.5], ["Cu", "4i", 0, 0.3305, 0], ["Cu", "4j", 0, 0.1695, 0.5]], "relaxed_in": "r²SCAN", "before_relaxation": {"source": "a calculated one from the Alexandria database", "space_group": "Cmmm", "cell": {"a": 3.745, "b": 10.779, "c": 3.687}, "sites": [["Rh", "2a", 0, 0, 0], ["Cu", "2c", 0.5, 0, 0.5], ["Cu", "4i", 0, 0.3311, 0], ["Cu", "4j", 0, 0.1693, 0.5]]}}, "notes_on_the_results": {"notes": ["Another structure of this formula, one from Alexandria in space group C2/m, lies 2 meV per atom above the crystal, which counts as a tie, and has nearly the same volume.", "No lower state came from starting with parallel or opposed spins."]}, "run_times": {"relaxation_and_ground_state": ["The learned potential PET-MAD, first guess at the structure, which DFT may not use (6 atoms): 15 s on 4 vCPUs (AMD EPYC).", "r²SCAN single point, 11 runs: from 7 s (6 atoms, 480 k-points, light settings) to 29 s (12 atoms, 240 k-points, spin-polarised, light settings) on 4 vCPUs (AMD EPYC), summing to 2.5 min.", "r²SCAN single point, 2 runs (12 atoms, spin-polarised, light settings): 9 s (240 k-points) and 13 s (270 k-points) on 16 vCPUs (AMD EPYC).", "r²SCAN relaxation (6 atoms, 540 k-points, 6 steps): 16 s on 4 vCPUs (AMD EPYC).", "r²SCAN single point with band energies (6 atoms, 648 k-points, bands at 486 k-points): 9 s on 16 vCPUs (AMD EPYC).", "Together these used 20 vCPU-minutes."]}}